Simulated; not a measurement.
{"formula": "Fr2NaAsF6", "space_group": "Fm-3m", "property": "refractive index and optical absorption", "method": {"name": "r²SCAN by independent particles, moved to HSE06's gap, without excitons, local fields, phonons or spin–orbit coupling", "program": "dft", "known_error": "In our tests on 54 crystals with direct gaps over 1.2 eV, it missed the refractive index measured below the gap by 3% on average, while Abbe numbers were about a quarter too high, and absorption near the edge was often only half the measured."}, "notes": ["The onsets rest on HSE06's gap, which is too narrow in such halides, and leave out excitons, which lower a real edge and so take back part of that error. In our tests on five, that gap lay from 1.5 eV under the measured edge of absorption to 0.3 above it.", "The remaining notes are on the crystal's structure and ground state.", "Nearly all the compounds of Fr from which the hull is built are copies of like elements' compounds, so a missing competing phase is likelier than usual.", "The gap of a halide in r²SCAN is typically 25 to 35% too narrow, by our tests."], "structure": {"cell": {"a": 9.004}, "sites": [["Fr", "8c", 0.25, 0.25, 0.25], ["Na", "4a", 0, 0, 0], ["As", "4b", 0.5, 0.5, 0.5], ["F", "24e", 0.269, 0, 0]], "relaxed_in": "r²SCAN", "starting_structure": "a guess, made by putting other elements into another crystal's structure, with its cell estimated from like compounds, by learned potentials and a fit to DFT's volumes"}, "values": {"refractive_index_at_long_wavelengths": 1.66, "electronic_permittivity": 2.75, "refractive_index_at_589_nm": 1.68, "abbe_number": 44, "onset_of_direct_absorption_at_1_per_μm_eV": 6.05, "onset_above_band_gap_eV": 0.09, "onset_of_direct_absorption_at_10_per_μm_eV": 6.08, "direct_absorption_at_589_nm_per_μm": 0, "efficiency_of_an_ideal_solar_cell_0.5_μm_thick_by_direct_absorption_percent": 0.0}, "ground_state": {"method": "r²SCAN", "program": "dft", "energy_above_hull_meV_per_atom": 54, "magnetic_order": "none"}, "notes_on_the_results": {"notes": ["Every transition is moved up by 0.96 eV, which makes the least direct gap 6.05 eV, as in HSE06. The band gap in HSE06 is 5.96 eV, and without phonons nothing is absorbed between the two.", "The transition across r²SCAN's least direct gap, at L, is allowed: its Kane energy 2|p|²/m is 1.82 eV, as a mean over polarisations.", "Up to 13 eV, the mean ε₂, smoothed by 0.1 eV, has peaks of 6.6 at 6.6 eV, 1.6 at 9.0 eV, 5.2 at 10.0 eV and 2.4 at 12.2 eV.", "Spin–orbit coupling, which is left out, narrows the band gap by 0.06 eV, but hardly changes the least direct one."]}, "run_times": {"this_property": ["HSE06 single point with band energies (10 atoms, 3×3×3 k-mesh, bands at 3 k-points): 11 s on 16 vCPUs (Intel Xeon).", "r²SCAN single point with independent-particle optics, 2 runs (10 atoms, 5×5×5 k-mesh): 15 s (1 k-point for the optics, 23 empty bands) and 90 s (37 empty bands, k·p interpolation between the k-points) on 4 vCPUs (Intel Xeon).", "Together these used 9.9 vCPU-minutes."]}}